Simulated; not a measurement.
{"title": "Na dissolved in PtAl₂", "series": ["Guests in PtAl₂, on the Al site", "Guests in PtAl₂, on the Pt site", "Na in intermetallic compounds, on a host atom's site"], "method": "Plane-wave PAW DFT in our DFT code, in a neutral periodic cell of the ideal crystal, of fixed size, at 0 K, with no zero-point energy or spin–orbit coupling. The learned potential PET-OMat-S 1.0 proposed starting structures, and gives none of the values. r²SCAN relaxed them with quicker settings: a 2×2×2 k-mesh, a smearing of 0.2 eV, coarser grids, larger cores for a host's late metals, and plane waves that fade out around 390 eV. r²SCAN's energies are single points at those structures, on a 6×6×6 mesh (interpolated from a coarser one) with that cutoff at 570 eV and a search for lower electronic and magnetic states, and are extrapolated from a smearing of 0.1 eV to none. PBEsol, RPBE and optB86b-vdW gave single points on the coarse mesh, with spin only where r²SCAN has moments and with those structures stretched to each one's own lattice, and take r²SCAN's correction for the mesh.", "definitions": "A solution energy is that of putting one guest atom in the crystal, and is positive where that costs energy. The guest comes from body-centred cubic Na. A removed host atom goes to a reservoir at either of two limits. Each is where the host meets that pure element (face-centred cubic Pt; face-centred cubic Al) or, if that comes first, where the other element's vacancies cost nothing. Each method has its own limits, which are named as in r²SCAN. These are outer bounds, which ignore antisites, the host's other compounds and any that the guest would form. A relaxation volume is by how much the defect would swell a free crystal, from the cell's pressure. The strain energy is roughly what that swelling would take off the solution energy, and hasn't been taken off. A route's highest saddle includes the making of any vacancy, and so is its activation energy in equilibrium, along its easiest direction. Routes and sites that aren't listed aren't compared, and may be lower.", "known_errors": "These solution energies haven't been checked against measurements. In compounds, activation energies were on average 51% off the measured ones, and 9 of 10 were too high. That misses our mark for the values. In tests, a final mesh 1.6 times as dense moved 9 solution energies by 0.03 eV on average (0.9% of their size, and 0.06 eV at most). Cells of twice the size moved 15 solution energies by 0.05 eV on average (1.4% of their size, and 0.19 eV at most). VASP in our DFT code's place moved 9 solution energies by 0.01 eV on average (0.3% of their size, and 0.03 eV at most).", "host": {"name": "PtAl₂", "structure": "fluorite", "space_group": "Fm-3m (225)", "r²SCAN lattice constants, Å": [5.906, 5.906, 5.906], "r²SCAN bulk modulus, GPa": 141, "supercell": "96 sites, at least 11.81 Å from their images", "formation energy, eV per atom": {"r²SCAN": -0.97, "PBEsol": -0.87, "RPBE": -0.88, "optB86b-vdW": -0.88}, "r²SCAN mean Bader charges, e": {"Pt": -4.03, "Al": 2.02}, "r²SCAN chemical potentials, in eV from the pure elements'": {"Pt-rich": {"Pt": 0.0, "Al": -1.45}, "Al-rich": {"Pt": -2.9, "Al": 0.0}}}, "sites": {"on the Pt site": {"solution energy, eV": {"against pure Pt": {"r²SCAN": 4.63, "PBEsol": 4.41, "RPBE": 4.45, "optB86b-vdW": 4.52}, "Pt-rich": {"r²SCAN": 4.63, "PBEsol": 4.41, "RPBE": 4.45, "optB86b-vdW": 4.52}, "Al-rich": {"r²SCAN": 1.73, "PBEsol": 1.81, "RPBE": 1.81, "optB86b-vdW": 1.86}}, "agreement": "r²SCAN, PBEsol, RPBE and optB86b-vdW put its value against pure Pt from 4.41 to 4.63 eV, a spread of 5% of r²SCAN's value.", "in r²SCAN": {"guest's nearest atoms' distances, Å": {"Al": [2.87, 2.87, 2.87, 3.12, 3.52, 3.52, 3.52, 3.57, 3.57, 3.57], "Pt": [2.95, 2.95, 2.95]}, "guest's Bader charge, e": 0.77, "guest's Bader volume, Å³": 8.8, "guest's moment, μB": 0.0, "relaxation volume, Å³": 8.0, "those distances in the perfect crystal, Å": {"Al": [2.56, 2.56, 2.56, 2.56, 2.56, 2.56, 2.56, 2.56]}, "guest's distance from the site, Å": 1.72, "largest move of a host atom, Å": 2.28, "strain energy of the fixed cell, eV": 0.02, "atoms around the guest (x y z from it, Å)": "Al 0.68 -2.71 -0.69; Al 0.68 0.69 2.71; Al -2.71 0.68 -0.68; Pt 1.98 -0.93 -1.98; Pt -0.93 1.98 -1.98; Pt 1.98 1.98 0.93; Al 1.80 1.80 -1.80; Al -2.46 -2.46 -0.53"}}, "on the Al site": {"solution energy, eV": {"against pure Al": {"r²SCAN": 1.93, "PBEsol": 2.01, "RPBE": 1.87, "optB86b-vdW": 1.84}, "Pt-rich": {"r²SCAN": 0.48, "PBEsol": 0.72, "RPBE": 0.55, "optB86b-vdW": 0.51}, "Al-rich": {"r²SCAN": 1.93, "PBEsol": 2.01, "RPBE": 1.87, "optB86b-vdW": 1.84}}, "agreement": "r²SCAN, PBEsol, RPBE and optB86b-vdW put its value against pure Al from 1.84 to 2.01 eV, a spread of 9% of r²SCAN's value.", "in r²SCAN": {"guest's nearest atoms' distances, Å": {"Pt": [2.69, 2.69, 2.69, 2.69], "Al": [3.0, 3.0, 3.0, 3.0, 3.0, 3.0]}, "guest's Bader charge, e": 0.76, "guest's Bader volume, Å³": 7.5, "guest's moment, μB": 0.0, "relaxation volume, Å³": 6.3, "those distances in the perfect crystal, Å": {"Pt": [2.56, 2.56, 2.56, 2.56], "Al": [2.95, 2.95, 2.95, 2.95, 2.95, 2.95]}, "guest's distance from the site, Å": 0.0, "largest move of a host atom, Å": 0.13, "strain energy of the fixed cell, eV": 0.01, "atoms around the guest (x y z from it, Å)": "Pt 1.55 -1.55 -1.55; Pt 1.55 1.55 1.55; Pt -1.55 -1.55 1.55; Pt -1.55 1.55 -1.55; Al -3.00 0.00 0.00; Al 0.00 0.00 -3.00; Al 0.00 -3.00 0.00; Al 3.00 0.00 0.00; Al 0.00 3.00 0.00; Al 0.00 0.00 3.00"}}}, "compared": {"Pt-rich": {"lowest of these sites": {"r²SCAN": "Al site", "PBEsol": "Al site", "RPBE": "Al site", "optB86b-vdW": "Al site"}, "each route's highest saddle over the guest on its lowest site, eV": {"by Al vacancies": {"r²SCAN": 1.69, "PBEsol": 1.8, "RPBE": 1.33, "optB86b-vdW": 1.61}}}, "Al-rich": {"lowest of these sites": {"r²SCAN": "Pt site", "PBEsol": "Pt site", "RPBE": "Pt site", "optB86b-vdW": "Al site"}, "each route's highest saddle over the guest on its lowest site, eV": {"by Al vacancies": {"r²SCAN": 3.35, "PBEsol": 3.3, "RPBE": 2.7, "optB86b-vdW": 2.93}}}}, "run_times": ["r²SCAN relaxation of the perfect supercell, in our DFT code (96 atoms): 54 s on 16 vCPUs (Intel Xeon).", "r²SCAN single points at the full cutoff, on the fine mesh with a search for lower electronic states, and on the coarse mesh, in our DFT code, 3 runs (96 atoms): 27 to 36 s each on one H100.", "single points in PBEsol, RPBE, optB86b-vdW, in our DFT code, 3 runs (96 atoms): 10 to 12 s each on one H100.", "relaxations of a reference crystal or molecule in each functional, in our DFT code, 8 runs (1 to 3 atoms): 6 to 22 s each on 8 vCPUs (AMD EPYC).", "a search for single sites' forms with the learned potential PET-OMat-S 1.0, which only proposes structures, 2 runs (96 atoms): 56 to 72 s each on 4 vCPUs (Intel Xeon).", "r²SCAN relaxations of one site, in our DFT code, 2 runs (96 atoms): 34 to 161 s each on 8 vCPUs (AMD EPYC 9755)."]}